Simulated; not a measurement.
{"formula": "NaCu3F7", "space_group": "C2/c", "property": "a calculation that gave no result", "of": {"calculation": "magnetocrystalline anisotropy", "settings": {"functional": "r2SCAN", "self-consistent": false}}, "method": {"name": "magnetocrystalline anisotropy, for the crystal as relaxed in r²SCAN+U (U = 3 eV on Cu)", "program": "dft"}, "notes": ["The remaining notes are on the crystal's structure and ground state.", "In our tests on five chlorides and bromides, the gap in r²SCAN with a U was up to 1.5 eV too narrow. We have tested no fluoride, whose gap may be several eV too narrow.", "r²SCAN+U can choose the wrong magnetic order, or give one to a crystal that really has none."], "structure": {"cell": {"a": 12.084, "b": 7.282, "c": 6.899, "beta": 120.87}, "sites": [["Na", "4a", 0, 0, 0], ["Cu", "4b", 0, 0.5, 0], ["Cu", "4c", 0.25, 0.25, 0], ["Cu", "4d", 0.25, 0.25, 0.5], ["F", "4e", 0, 0.3907, 0.25], ["F", "8f", 0.0952, 0.292, 0.0003], ["F", "8f", 0.156, 0.0332, 0.3956], ["F", "8f", 0.1699, 0.2997, 0.6788]], "relaxed_in": "r²SCAN+U (U = 3 eV on Cu)", "starting_structure": "a measured one from the Crystallography Open Database"}, "ground_state": {"method": "r²SCAN+U", "program": "dft", "energy_above_hull_meV_per_atom": 4, "magnetic_order": "antiferromagnetic"}, "notes_on_the_results": {"notes": ["The anisotropy is not settled, since second variation couldn't be solved, and self-consistent runs alone aren't made for an order of so low a symmetry. The finest k-mesh has 48 points, with a smearing of 0.05 eV."]}, "run_times": {"this_calculation": ["r²SCAN single point with force-theorem magnetic anisotropy, stopped by an error (22 atoms, 48 k-points, spin-polarised): 54 s on 16 vCPUs (AMD EPYC).", "r²SCAN single point (22 atoms, 48 k-points, spin-polarised): 25 s on 16 vCPUs (AMD EPYC).", "pymatgen, Ewald sums of magnetic dipoles: 2 s on 4 vCPUs (Intel Xeon).", "Together these used 21 vCPU-minutes."]}}